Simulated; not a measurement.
{"formula": "K8OBr3Cl3", "space_group": "R-3m", "property": "band gap", "method": {"name": "HSE06, without phonons or spin–orbit coupling, but for the values that name the coupling", "program": "dft", "known_error": "In our tests on 150 semiconductors to which it gave 1 to 4 eV, HSE06 missed the measured gap by 0.3 eV on average, and was up to about 1 eV too narrow in ionic ones."}, "structure": {"cell": {"a": 8.87, "c": 22.338}, "sites": [["K", "6c", 0, 0, 0.2544], ["K", "18h", 0.1399, 0.8601, 0.0664], ["O", "3a", 0, 0, 0], ["Br", "9d", 0.5, 0, 0.5], ["Cl", "9e", 0.5, 0, 0]], "relaxed_in": "r²SCAN+rVV10", "starting_structure": "a calculated one from the Alexandria database"}, "values": {"band_gap_eV": 3.08, "gap_type": "direct", "valence_top_at": "Γ", "conduction_bottom_at": "Γ", "least_direct_gap_eV": 3.08, "band_gap_with_spin_orbit_eV": 3.08}, "ground_state": {"method": "r²SCAN+rVV10", "program": "dft", "energy_above_hull_meV_per_atom": 22, "band_gap_eV": 2.14, "magnetic_order": "none"}, "notes_on_the_results": {"notes": ["Spin–orbit coupling doesn't change the gap in r²SCAN on this structure, and so is taken not to change HSE06's."]}, "run_times": {"this_property": ["HSE06 single point with band energies (15 atoms, 25 k-points, bands at 3 k-points): 28 s on 16 vCPUs (Intel Xeon).", "r²SCAN single point, 2 runs (15 atoms): 7 s (25 k-points) and 16 s (108 k-points) on 4 vCPUs (Intel Xeon).", "r²SCAN single point with band energies (15 atoms, 25 k-points, bands at 35 k-points): 14 s on 16 vCPUs (Intel Xeon).", "r²SCAN single point with band energies (15 atoms, 25 k-points, bands at 3 k-points): 6 s on 4 vCPUs (AMD EPYC).", "r²SCAN+SOC single point with band energies (15 atoms, 25 k-points, with a search for the band edges over many further k-points): 22 s on 16 vCPUs (Intel Xeon).", "Together these used 19 vCPU-minutes.", "Of these, the runs added for a study of the band edges with spin–orbit coupling (methods run: r²SCAN, r²SCAN+SOC) used 12 vCPU-minutes.", "A calculation may also rest on runs that weren't added for it."]}}